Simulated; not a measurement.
{"formula": "As2P", "space_group": "C2/m", "property": "band gap under pressure", "method": {"name": "r²SCAN+rVV10, from cells of slightly less and more volume with the shape and atoms relaxed, at 0 K", "program": "dft", "known_error": "In our tests of r²SCAN on nine mostly stiff crystals without moments, the gap's dE/d ln V was on average 1.0 eV from the measured one and its dE/dP 7 meV per GPa, though a soft crystal's error per GPa can be many times that."}, "notes": ["Its molecules, chains or layers are only weakly bound to one another, so the modulus, and any slope per GPa, is rough.", "The remaining notes are on the crystal's structure and ground state.", "The gap in r²SCAN+rVV10 is typically 20 to 30% too narrow, by our tests."], "caution": "The crystal's structure or ground state is in some doubt; see the notes after the results.", "structure": {"cell": {"a": 13.554, "b": 3.495, "c": 7.327, "beta": 117.38}, "sites": [["As", "4i", 0.0669, 0, 0.4279], ["As", "4i", 0.3224, 0, 0.0627], ["P", "4i", 0.3149, 0, 0.3777]], "relaxed_in": "r²SCAN+rVV10", "starting_structure": "a calculated one from the Alexandria database"}, "values": {"gap_slope_with_pressure_meV_per_GPa": null, "gap_slope_with_log_volume_eV": null, "least_direct_gap_slope_with_log_volume_eV": 2.01, "hydrostatic_bulk_modulus_GPa": 15.9}, "ground_state": {"method": "r²SCAN+rVV10", "program": "dft", "energy_above_hull_meV_per_atom": 68, "band_gap_eV": 1.14, "magnetic_order": "none"}, "notes_on_the_results": {"notes": ["With 2% less and more volume (steps of 0.02 in ln V), and the shape and atoms relaxed, the pressure changes by +0.34 and −0.29 GPa, which is a bulk modulus of 15.9 GPa. Each 1% of volume changes a by 0.40%, b by 0.05% and c by 0.79%, and the angles too.", "The r²SCAN+rVV10 gap changes by −29 meV when squeezed and by +12 meV when stretched. Those make no single slope, as the top of the valence bands moves to another k-point when squeezed. The squeezed side alone gives a dE/d ln V of 1.43 eV and the stretched side 0.58, and neither counts as a result.", "The least direct gap changes by −37 meV when squeezed and by +44 meV when stretched, so its dE/d ln V is 2.01 eV and its dE/dP is −126.2 meV per GPa.", "The remaining notes are on the crystal's structure and ground state.", "Another structure of this formula, one from Alexandria in space group Cm, lies 26 meV per atom below the crystal."]}, "run_times": {"this_property": ["r²SCAN+rVV10 relaxation in a fixed cell, 9 runs (6 atoms, 240 k-points): from 6 s (1 step) to 13 s (5 steps) on 16 vCPUs (AMD EPYC), summing to 88 s.", "r²SCAN+rVV10 single point with band energies, 3 runs (6 atoms): from 9 s (64 k-points, bands at 64 k-points) to 11 s (64 k-points, bands at 76 k-points) on 4 vCPUs (AMD EPYC), summing to 29 s.", "Together these used 25 vCPU-minutes."]}}